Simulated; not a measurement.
{"material": "RuAl(110) on Ti-ended TiB₂(0001) (aluminium diboride structure)", "family": "metal films on borides", "design": {"metal": "RuAl(110)", "substrate": "TiB2(0001):Ti"}, "interface": "RuAl(110) on Ti-ended TiB₂(0001) (aluminium diboride structure)", "metal_structure": "caesium chloride", "model": "A clean film on a clean face, at 0 K. It is strained to a common cell with at least six of its atoms to a layer, and never to a smaller one or a multiple of that, even where the two lattices match, so it usually meets the face at many different sites. The work of adhesion is the work to part them, or twice the metal's surface energy if that is less. The contact angle follows from it by the Young–Dupré equation.", "method": "r²SCAN+rVV10 with PAW at 450 eV, in the DFT code. The learned potential PET-MAD searched for the face's reconstruction and the film's placing, and DFT relaxed the lowest that it found, with the ceramic's lower half held and the film's outer layers rigid. There is no dipole correction. Each material's crystal and surface energy, and an insulator's band edges, were calculated once beforehand, and aren't among this design's timed runs.", "check_against_measurements": {"summary": "The work of adhesion was compared with published wetting, mostly read at second hand (Samsonov 1973, Passerone 2006 and 2007, and others). Nearly all is of liquid drops, whose works were divided by 0.78, the median ratio of the liquids' measured tensions to the calculated surface energies. On 18 pairs, changes were 1.21 J/m² off, against 1.36 for predicting none. All 18 were calculated to wet fully, though 13 were measured at over 90°, perhaps on oxidised faces. Each value is then twice the metal's surface energy, whatever the substrate. With one disputed pair, Cu on TiB₂, the method is no better than predicting no change. The height is unchecked. Those pairs are all on TiB₂, ZrB₂ and HfB₂, so the other borides are unchecked, as are films of Sb, Bi and compounds.", "properties": {"work of adhesion": {"bar": "missed, with an error in a change of 1.21 J/m² where at most 0.45 was allowed, and 55% of signs right where 80% were needed", "least_change_taken_as_resolved": "1.3 J/m²"}}}, "warnings": ["The film is perfectly ordered, and none of its elements is let gather at a face. Its contact angle is only formal."], "caution": "Some of these results are doubtful; see the notes after them.", "work_of_adhesion_J_per_m2": 5.3, "work_to_part_J_per_m2": 5.3, "work_to_part_before_sides_relax_J_per_m2": 5.56, "work_to_part_by_PET_MAD_J_per_m2": 4.97, "given_back_as_sides_relax_J_per_m2": {"film": 0.22, "ceramic": 0.05}, "contact_angle_degrees": 16, "metal_surface_energy_J_per_m2": 2.7, "ceramic_surface_energy_mean_of_both_faces_J_per_m2": 4.68, "first_layer_above_highest_ceramic_atom_angstrom": 2.26, "first_layer_to_nearest_ceramic_atom": {"Al–Ti": {"least_angstrom": 2.6, "mean_angstrom": 2.73, "film_atoms": 6, "film_atoms_near_the_least": 6, "near_means_within_angstrom": 0.35}, "Al–B": {"least_angstrom": 3.93, "mean_angstrom": 4.08, "film_atoms": 6, "film_atoms_near_the_least": 5, "near_means_within_angstrom": 0.35}, "Ru–Ti": {"least_angstrom": 2.34, "mean_angstrom": 2.47, "film_atoms": 6, "film_atoms_near_the_least": 6, "near_means_within_angstrom": 0.35}, "Ru–B": {"least_angstrom": 3.74, "mean_angstrom": 3.83, "film_atoms": 6, "film_atoms_near_the_least": 6, "near_means_within_angstrom": 0.35}}, "in_the_top_angstrom_of_a_cell_of_the_bare_face": "1 Ti", "area_angstrom2": 79.1, "film_principal_strains": [0.0362, 0.0153], "angle_as_laid_between_film_shortest_in_plane_bond_and_face_shortest_repeat_degrees": 19.1, "k_mesh": [5, 2, 1], "crystals": ["RuAl is indexed in Pm-3m, with a = 2.977 Å, as DFT relaxed it. It started from the Crystallography Open Database's entry 1527371, which PET-MAD relaxed first."], "structure_relaxed_by_PET_MAD": {"cell_angstrom": [[4.534, 2.618, 0.0], [-7.556, 13.088, 0.0], [0.0, 0.0, 27.538]], "elements": ["Ti", "Ti", "Ti", "Ti", "Ti", "Ti", "Ti", "Ti", "Ti", "Ti", "B", "B", "B", "B", "B", "B", "B", "B", "B", "B", "B", "B", "B", "B", "B", "B", "B", "B", "B", "B", "Ti", "Ti", "Ti", "Ti", "Ti", "Ti", "Ti", "Ti", "Ti", "Ti", "B", "B", "B", "B", "B", "B", "B", "B", "B", "B", "B", "B", "B", "B", "B", "B", "B", "B", "B", "B", "Ti", "Ti", "Ti", "Ti", "Ti", "Ti", "Ti", "Ti", "Ti", "Ti", "B", "B", "B", "B", "B", "B", "B", "B", "B", "B", "B", "B", "B", "B", "B", "B", "B", "B", "B", "B", "Al", "Al", "Al", "Al", "Al", "Al", "Ru", "Ru", "Ru", "Ru", "Ru", "Ru", "Al", "Al", "Al", "Al", "Al", "Al", "Ru", "Ru", "Ru", "Ru", "Ru", "Ru", "Al", "Al", "Al", "Al", "Al", "Al", "Ru", "Ru", "Ru", "Ru", "Ru", "Ru", "Al", "Al", "Al", "Al", "Al", "Al", "Ru", "Ru", "Ru", "Ru", "Ru", "Ru"], "positions_angstrom": [[-6.098, 10.462, 13.438], [-4.54, 13.048, 13.513], [-4.444, 7.828, 13.489], [-2.979, 10.515, 13.476], [-2.994, 5.218, 13.47], [-1.507, 7.874, 13.477], [-1.558, 2.578, 13.473], [-0.066, 5.265, 13.49], [-7.539, 13.144, 13.484], [1.537, 2.612, 13.44], [-1.492, 11.344, 11.89], [-4.537, 11.339, 11.896], [0.017, 8.725, 11.874], [-3.001, 8.739, 11.876], [1.495, 6.104, 11.87], [-1.518, 6.112, 11.853], [3.018, 3.493, 11.863], [-0.013, 3.489, 11.892], [-3.026, 13.962, 11.894], [1.516, 0.872, 11.872], [-4.522, 9.601, 11.896], [-3.021, 12.212, 11.864], [-3.004, 6.982, 11.855], [-1.488, 9.605, 11.877], [-1.527, 4.356, 11.87], [-0.004, 6.985, 11.877], [-0.002, 1.75, 11.881], [1.492, 4.36, 11.887], [-6.049, 12.217, 11.876], [3.023, 1.746, 11.894], [-6.043, 10.471, 10.27], [-4.534, 13.088, 10.264], [-4.527, 7.858, 10.262], [-3.018, 10.474, 10.265], [-3.023, 5.234, 10.255], [-1.506, 7.858, 10.257], [-1.516, 2.617, 10.262], [-0.004, 5.233, 10.261], [-0.0, -0.0, 10.263], [1.509, 2.618, 10.27], [-1.511, 11.343, 8.652], [-4.534, 11.343, 8.652], [0.0, 8.725, 8.652], [-3.022, 8.725, 8.652], [1.511, 6.108, 8.652], [-1.511, 6.108, 8.652], [3.022, 3.49, 8.652], [-0.0, 3.49, 8.652], [-3.022, 13.96, 8.652], [1.511, 0.872, 8.652], [-4.534, 9.598, 8.652], [-3.022, 12.216, 8.652], [-3.022, 6.98, 8.652], [-1.511, 9.598, 8.652], [-1.511, 4.363, 8.652], [0.0, 6.98, 8.652], [0.0, 1.745, 8.652], [1.511, 4.363, 8.652], [-6.045, 12.216, 8.652], [3.023, 1.745, 8.652], [-6.045, 10.47, 6.996], [-4.534, 13.088, 6.996], [-4.534, 7.853, 6.996], [-3.022, 10.47, 6.996], [-3.022, 5.235, 6.996], [-1.511, 7.853, 6.996], [-1.511, 2.618, 6.996], [-0.0, 5.235, 6.996], [0.0, 0.0, 6.996], [1.511, 2.618, 6.996], [-1.511, 11.343, 5.5], [-4.534, 11.343, 5.5], [0.0, 8.725, 5.5], [-3.022, 8.725, 5.5], [1.511, 6.108, 5.5], [-1.511, 6.108, 5.5], [3.022, 3.49, 5.5], [-0.0, 3.49, 5.5], [-3.022, 13.96, 5.5], [1.511, 0.872, 5.5], [-4.534, 9.598, 5.5], [-3.022, 12.215, 5.5], [-3.022, 6.98, 5.5], [-1.511, 9.598, 5.5], [-1.511, 4.363, 5.5], [0.0, 6.98, 5.5], [0.0, 1.745, 5.5], [1.511, 4.363, 5.5], [-6.045, 12.215, 5.5], [3.023, 1.745, 5.5], [0.061, 7.917, 15.861], [2.949, 6.674, 15.857], [1.752, 11.755, 15.875], [-3.71, 14.452, 15.853], [-0.877, 13.183, 15.984], [-1.944, 18.393, 16.02], [2.334, 9.212, 15.557], [0.779, 5.264, 15.671], [-0.626, 10.577, 15.694], [-1.445, 15.771, 15.62], [-3.218, 11.883, 15.607], [-4.132, 17.057, 15.599], [0.946, 9.864, 17.838], [3.75, 8.584, 17.833], [-1.857, 11.203, 17.883], [-2.808, 16.425, 17.858], [-0.045, 15.12, 17.854], [-5.532, 17.729, 17.875], [1.478, 7.272, 17.849], [-3.316, 19.072, 17.893], [-1.315, 8.56, 17.851], [-2.319, 13.825, 17.884], [0.461, 12.477, 17.892], [-5.057, 15.1, 17.895], [0.085, 7.92, 19.933], [2.856, 6.611, 19.933], [1.848, 11.846, 19.933], [-3.693, 14.464, 19.933], [-0.922, 13.155, 19.933], [-1.93, 18.39, 19.933], [2.352, 9.229, 19.933], [0.589, 5.302, 19.933], [-0.418, 10.538, 19.933], [-1.426, 15.773, 19.933], [-3.189, 11.846, 19.933], [-4.197, 17.082, 19.933], [0.967, 9.883, 22.038], [3.738, 8.574, 22.038], [-1.804, 11.192, 22.038], [-2.811, 16.427, 22.038], [-0.041, 15.118, 22.038], [-5.582, 17.736, 22.038], [1.471, 7.266, 22.038], [-3.315, 19.045, 22.038], [-1.3, 8.574, 22.038], [-2.308, 13.81, 22.038], [0.463, 12.501, 22.038], [-5.078, 15.118, 22.038]]}, "structure_relaxed_by_DFT": {"cell_angstrom": [[4.534, 2.618, 0.0], [-7.556, 13.088, 0.0], [0.0, 0.0, 27.538]], "elements": ["Ti", "Ti", "Ti", "Ti", "Ti", "Ti", "Ti", "Ti", "Ti", "Ti", "B", "B", "B", "B", "B", "B", "B", "B", "B", "B", "B", "B", "B", "B", "B", "B", "B", "B", "B", "B", "Ti", "Ti", "Ti", "Ti", "Ti", "Ti", "Ti", "Ti", "Ti", "Ti", "B", "B", "B", "B", "B", "B", "B", "B", "B", "B", "B", "B", "B", "B", "B", "B", "B", "B", "B", "B", "Ti", "Ti", "Ti", "Ti", "Ti", "Ti", "Ti", "Ti", "Ti", "Ti", "B", "B", "B", "B", "B", "B", "B", "B", "B", "B", "B", "B", "B", "B", "B", "B", "B", "B", "B", "B", "Al", "Al", "Al", "Al", "Al", "Al", "Ru", "Ru", "Ru", "Ru", "Ru", "Ru", "Al", "Al", "Al", "Al", "Al", "Al", "Ru", "Ru", "Ru", "Ru", "Ru", "Ru", "Al", "Al", "Al", "Al", "Al", "Al", "Ru", "Ru", "Ru", "Ru", "Ru", "Ru", "Al", "Al", "Al", "Al", "Al", "Al", "Ru", "Ru", "Ru", "Ru", "Ru", "Ru"], "positions_angstrom": [[-6.064, 10.479, 13.416], [-4.544, 13.038, 13.481], [-4.467, 7.837, 13.461], [-2.98, 10.542, 13.458], [-2.996, 5.23, 13.448], [-1.519, 7.86, 13.448], [-1.557, 2.56, 13.459], [-0.05, 5.265, 13.462], [-7.528, 13.158, 13.478], [1.535, 2.616, 13.412], [-1.491, 11.351, 11.883], [-4.528, 11.347, 11.877], [0.014, 8.731, 11.889], [-3.004, 8.738, 11.887], [1.5, 6.104, 11.881], [-1.516, 6.111, 11.865], [3.023, 3.492, 11.869], [-0.011, 3.488, 11.901], [-3.02, 13.966, 11.898], [1.518, 0.872, 11.876], [-4.517, 9.607, 11.9], [-3.016, 12.221, 11.87], [-3.007, 6.982, 11.867], [-1.491, 9.61, 11.887], [-1.522, 4.357, 11.884], [-0.003, 6.983, 11.885], [-0.001, 1.749, 11.873], [1.496, 4.362, 11.879], [-6.044, 12.223, 11.878], [3.028, 1.748, 11.898], [-6.038, 10.475, 10.276], [-4.529, 13.091, 10.265], [-4.526, 7.857, 10.268], [-3.018, 10.473, 10.267], [-3.024, 5.232, 10.262], [-1.505, 7.86, 10.264], [-1.513, 2.618, 10.264], [-0.003, 5.235, 10.267], [-0.002, -0.0, 10.265], [1.509, 2.617, 10.277], [-1.511, 11.343, 8.652], [-4.534, 11.343, 8.652], [0.0, 8.725, 8.652], [-3.022, 8.725, 8.652], [1.511, 6.108, 8.652], [-1.511, 6.108, 8.652], [3.022, 3.49, 8.652], [0.0, 3.49, 8.652], [-3.022, 13.96, 8.652], [1.511, 0.872, 8.652], [-4.534, 9.598, 8.652], [-3.022, 12.216, 8.652], [-3.022, 6.98, 8.652], [-1.511, 9.598, 8.652], [-1.511, 4.363, 8.652], [0.0, 6.98, 8.652], [0.0, 1.745, 8.652], [1.511, 4.363, 8.652], [-6.045, 12.216, 8.652], [3.023, 1.745, 8.652], [-6.045, 10.47, 6.996], [-4.534, 13.088, 6.996], [-4.534, 7.853, 6.996], [-3.022, 10.47, 6.996], [-3.022, 5.235, 6.996], [-1.511, 7.853, 6.996], [-1.511, 2.618, 6.996], [0.0, 5.235, 6.996], [0.0, 0.0, 6.996], [1.511, 2.618, 6.996], [-1.511, 11.343, 5.5], [-4.534, 11.343, 5.5], [0.0, 8.725, 5.5], [-3.022, 8.725, 5.5], [1.511, 6.108, 5.5], [-1.511, 6.108, 5.5], [3.022, 3.49, 5.5], [0.0, 3.49, 5.5], [-3.022, 13.96, 5.5], [1.511, 0.872, 5.5], [-4.534, 9.598, 5.5], [-3.022, 12.215, 5.5], [-3.022, 6.98, 5.5], [-1.511, 9.598, 5.5], [-1.511, 4.363, 5.5], [0.0, 6.98, 5.5], [0.0, 1.745, 5.5], [1.511, 4.363, 5.5], [-6.045, 12.215, 5.5], [3.023, 1.745, 5.5], [0.05, 7.906, 15.822], [2.958, 6.675, 15.807], [1.724, 11.723, 15.824], [-3.731, 14.43, 15.81], [-0.924, 13.142, 15.964], [-1.947, 18.375, 15.975], [2.328, 9.194, 15.552], [0.784, 5.264, 15.656], [-0.65, 10.549, 15.682], [-1.468, 15.747, 15.598], [-3.272, 11.846, 15.58], [-4.144, 17.039, 15.582], [0.938, 9.851, 17.8], [3.736, 8.571, 17.796], [-1.863, 11.193, 17.852], [-2.821, 16.422, 17.822], [-0.063, 15.094, 17.816], [-5.553, 17.709, 17.845], [1.465, 7.26, 17.814], [-3.332, 19.055, 17.847], [-1.327, 8.543, 17.819], [-2.343, 13.814, 17.849], [0.453, 12.465, 17.849], [-5.072, 15.083, 17.854], [0.073, 7.908, 19.882], [2.844, 6.6, 19.882], [1.836, 11.835, 19.882], [-3.705, 14.452, 19.882], [-0.934, 13.144, 19.882], [-1.942, 18.379, 19.882], [2.34, 9.217, 19.882], [0.577, 5.291, 19.882], [-0.431, 10.526, 19.882], [-1.438, 15.761, 19.882], [-3.201, 11.835, 19.882], [-4.209, 17.07, 19.882], [0.955, 9.872, 21.987], [3.725, 8.563, 21.987], [-1.816, 11.18, 21.987], [-2.824, 16.416, 21.987], [-0.053, 15.107, 21.987], [-5.594, 17.724, 21.987], [1.458, 7.254, 21.987], [-3.327, 19.033, 21.987], [-1.312, 8.563, 21.987], [-2.32, 13.798, 21.987], [0.451, 12.489, 21.987], [-5.09, 15.107, 21.987]]}, "notes_on_the_results": {"known_limit": "The work to part is the strained film's, while the metal's surface energy is the unstrained one. The contact angle, the cap on the work of adhesion and any interface energy therefore mix the two, and may be biased where the strain changes the film's area by over 5%, as it does in this cell. The size of that bias wasn't calculated. "}, "run_times": ["search of a film's placings with PET-MAD (138 atoms): 70 s on 16 vCPUs (AMD EPYC).", "r²SCAN+rVV10 relaxation of a slab, 5 runs (48 to 138 atoms): 33 to 201 s each on 16 vCPUs (AMD EPYC, Intel Xeon)."]}